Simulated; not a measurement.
{"formula": "ZrCu6Si2", "space_group": "P4/mmm", "property": "orbital make-up of the electronic states", "method": {"name": "r²SCAN, with Löwdin's projections of the states", "program": "our DFT code", "known_error": "In our tests on 61 crystals, our DFT code and VASP agreed within 0.05 eV on a centre and 1 point on a share nine times in ten, but another choice of orbitals often changes a share by 10 to 60% of itself, and typically moves a centre by 0.1 eV, or by 0.3 for an early metal's d and 0.7 for a metal's p."}, "notes": ["Our DFT code projects the states on free atoms' orbitals, made orthogonal by Löwdin's method, and our own script averages over energy, so counts and shares are approximate.", "A shell's centre is the mean energy of the middle 80% of its filled states, over all its element's atoms, and its marks are the means around their 10% and 90% points. Its count includes its share of the bonds, so a formally empty shell has one too.", "Energies are from the Fermi level, and states are counted down to −12 eV, or −17 for Zr 4d and Si 3p. A shell may have gaps between its marks, so its centre is a mean and needn't be a level. Weight in a distant band can pull a mark far out, and the centre too.", "Densities of states are of both spins, and are converged to about 5%, except beside narrow peaks and in dips. Those at the Fermi level are averaged over about 0.1 eV, so beside a steep edge they take in its tail.", "The rest of the states lies in shells that aren't named, such as most elements' outer s, or in no orbital, as between the atoms. Most metals' empty p shells aren't projected on, so their neighbours' counts and shares take in part of that weight."], "structure": {"cell": {"a": 3.734, "c": 8.424}, "sites": [["Zr", "1a", 0, 0, 0], ["Cu", "1b", 0, 0, 0.5], ["Cu", "1d", 0.5, 0.5, 0.5], ["Cu", "4i", 0, 0.5, 0.2978], ["Si", "2h", 0.5, 0.5, 0.1365]], "relaxed_in": "r²SCAN", "starting_structure": "a calculated one from the Alexandria database"}, "values": {"filled_shells": {"Zr 4d": {"electrons_per_atom": 3.3, "centre_eV": -2.7, "lower_mark_eV": -7.3, "upper_mark_eV": -0.5}, "Cu 3d": {"electrons_per_atom": 9.7, "centre_eV": -3.41, "lower_mark_eV": -4.9, "upper_mark_eV": -2.0}, "Si 3p": {"electrons_per_atom": 3.2, "centre_eV": -4.39, "lower_mark_eV": -7.7, "upper_mark_eV": -1.2}}, "states_at_the_fermi_level_per_eV_per_atom": 0.35, "mean_states_per_eV_per_atom_in_ranges_from_the_fermi_level": {"−1.5 to 0 eV": 0.39, "−0.3 to 0 eV": 0.33, "0 to 0.3 eV": 0.38, "0 to 1.5 eV": 0.28}, "shares_at_the_fermi_level_percent": {"Zr 4d": 24, "Cu 3d": 24, "Si 3p": 20, "the rest": 32}, "states_at_the_fermi_level_per_eV_per_atom_of_its_element": {"Zr 4d": 0.76, "Cu 3d": 0.12, "Si 3p": 0.31}}, "ground_state": {"method": "r²SCAN", "program": "our DFT code", "energy_above_hull_meV_per_atom": 44, "magnetic_order": "none"}, "notes_on_the_results": {"notes": ["Within 1.5 eV of the Fermi level the density of states, per eV and atom and averaged over about 0.1 eV, is highest (0.63) at the lower end of that range. Within 1.5 eV of the Fermi level it is lowest (0.21) at the upper end of that range."]}, "run_times": {"this_property": ["Our DFT code, r²SCAN single point with density of states (9 atoms, 500 k-points, 2,592-point k-mesh for the density of states): 16 s on 16 vCPUs (AMD EPYC)."]}}